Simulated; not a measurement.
{"formula": "CuTeBr", "space_group": "P2_1/c", "property": "relaxed structure and formation energy", "method": {"name": "r²SCAN+rVV10", "program": "dft", "known_error": "On layered crystals in our tests, it missed measured formation enthalpies by 0.08 eV per atom and volumes by 1.9% on average. Its competing phases and elements may have used any of our builds. Put on one zero, their energies agreed within 0.13 meV per atom in nine of ten, but about one magnetic run in fifty ended in another state."}, "notes": ["A learned potential took the relaxation's first steps, and DFT finished it. No distortion of lower symmetry was looked for, except any that an order of spins or orbitals brings, so the crystal may be unstable against one.", "The values with spin–orbit coupling rest on a further run, with no atom moved. All the others leave it out.", "The hull is built from a list of measured and predicted phases of these elements, in the same method. Most of those were relaxed by a learned potential and then loosely by DFT, which in a few left the potential's cell as it was.", "In our tests the cohesive energies of 22 transition metals missed by 0.4 eV per atom on average, and a compound carries its elements' errors in proportion.", "The formation energy is relative to fcc Cu, trigonal Te and solid Br₂.", "r²SCAN binds monovalent Cu in halides too weakly against divalent Cu and the metal, by 0.3 to 0.5 eV for each Cu atom in our tests against measurement. So it makes the real CuCl, CuBr and CuI unstable, and halides with less Cu too stable.", "r²SCAN+rVV10 puts Cu's and Ag's filled d levels too high, so such a compound's gap is typically 1 to 2 eV too narrow, and can close."], "caution": "Some of these results are doubtful; see the notes after them.", "structure": {"cell": {"a": 6.846, "b": 7.403, "c": 6.628, "beta": 107.29}, "sites": [["Cu", "4e", 0.0719, 0.1666, 0.2706], ["Te", "4e", 0.1626, 0.6204, -0.0022], ["Br", "4e", 0.3054, 0.0996, 0.0813]], "relaxed_in": "r²SCAN+rVV10", "before_relaxation": {"source": "a calculated one from the Alexandria database", "space_group": "P2_1/c", "cell": {"a": 7.541, "b": 7.427, "c": 6.707, "beta": 109.27}, "sites": [["Cu", "4e", 0.0893, 0.1711, 0.2875], ["Te", "4e", 0.1398, 0.6307, 0.0016], ["Br", "4e", 0.2994, 0.0924, 0.1024]]}}, "values": {"formation_energy_eV_per_atom": -0.271, "energy_above_hull_meV_per_atom": 8, "cohesive_energy_eV_per_atom": 2.98, "band_gap_eV": 0.6, "gap_is_direct": false, "least_direct_gap_eV": 0.61, "density_g_per_cm3": 5.61, "volume_Å3_per_atom": 26.73, "magnetic_order": "none", "formation_energy_with_spin_orbit_eV_per_atom": -0.269, "band_gap_with_spin_orbit_eV": 0.58, "least_direct_gap_with_spin_orbit_eV": 0.59, "dimensions_of_bonding": 2, "is_polar": false, "nearest_neighbours_Å": {"Cu–Br": 2.36, "Cu–Te": 2.55}, "neighbours": {"Cu": "2 Br at 2.36 and 2.80 Å and 3 Te (1 at 2.55, 1 at 2.56 and 1 at 2.57 Å) [distorted CuBr₂Te₃ square pyramid]", "Te": "3 Cu (1 at 2.55, 1 at 2.56 and 1 at 2.57 Å) and 1 Te at 2.86 Å", "Br": "2 Cu at 2.36 and 2.80 Å (86° apart)"}, "shortest_distances_of_other_pairs_Å": {"Cu–Cu": 3.54}, "lowest_mixture_of_other_formulas": [{"formula": "CuTe2Br", "space_group": "P2_1/c", "share_of_atoms": 0.615, "formation_energy_eV_per_atom": -0.239, "structure_is_from": "the Materials Project"}, {"formula": "Cu3Br4", "space_group": "P-43m", "share_of_atoms": 0.314, "formation_energy_eV_per_atom": -0.405, "structure_is_from": "OQMD"}, {"formula": "Cu7Te4", "space_group": "P-3m1", "share_of_atoms": 0.07, "formation_energy_eV_per_atom": -0.071, "structure_is_from": "OQMD"}], "energy_above_that_mixture_meV_per_atom": 8}, "measured": ["Measured on CuTeBr (I41/amd): optical gap 1.4 eV (single crystal, 298 K, spectral reflectance).", "Measured on CuTeBr (Fddd): volume 26.53 Å³/atom (diffraction)."], "notes_on_the_results": {"notes": ["With a gap as narrow as this crystal's, r²SCAN+rVV10 can put the wrong valley lowest, as it does in Ge.", "Through its 3 Te and 2 Br, Cu shares edges with 3 Cu, and corners with 2 Cu (Cu–Te–Cu 96°).", "The strongest bonds, judged by their lengths, form layers, and the shortest contact between those is Br–Br at 3.49 Å.", "Another structure of this formula, one from the Materials Project in space group Fddd, lies 7 meV per atom above the crystal.", "No lower state came from starting with parallel or opposed spins.", "The band gap is indirect, from a point near k = (0.09, 0.3, −0.17) to a point near k = (0, 0.37, 0.01). At their nearest, the two edges' k-points lie 0.16 Å⁻¹ apart. The least direct gap lies at a point near k = (0, 0.37, 0.02). Here k is in the reciprocal axes of the conventional cell."]}, "run_times": {"relaxation_and_ground_state": ["The learned potential PET-MAD, first guess at the structure, which DFT may not use (12 atoms): 12 s on 4 vCPUs (Intel Xeon).", "r²SCAN+rVV10 single point, 4 runs (12 atoms): from 11 s (40 k-points, light settings) to 28 s (40 k-points, spin-polarised, light settings) on 4 vCPUs (Intel Xeon), summing to 77 s.", "r²SCAN+rVV10 single point (12 atoms, 128 k-points): 5 s on 16 vCPUs (AMD EPYC).", "r²SCAN+rVV10 relaxation, 2 runs (12 atoms): 12 s (126 k-points, 2 steps) and 29 s (60 k-points, 11 steps) on 16 vCPUs.", "r²SCAN+rVV10 single point with band energies, 3 runs (12 atoms, 72 k-points): from 5 s (bands at 35 k-points) to 15 s (bands at 139 k-points) on 16 vCPUs, summing to 32 s.", "r²SCAN+rVV10+SOC single point with band energies (12 atoms, 40 k-points, bands at 15 k-points): 9 s on 16 vCPUs (AMD EPYC).", "Together these used 29 vCPU-minutes."]}}